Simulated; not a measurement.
{"material": "amorphous Sb₂₁Se₆₀Te₁₉", "family": "infrared chalcogenide glasses", "design": {"base": "Se", "second": "Sb", "second_percent": 21, "third": "Te", "third_percent": 19, "fourth": null, "fourth_percent": 0}, "nominal_atomic_percent": {"Sb": 21.0, "Se": 60.0, "Te": 19.0}, "method": "One cell of this glass. A learned potential (a NEP) made a melt of about 100 atoms at 1400 K. The DFT code then cooled it on r²SCAN+rVV10's own forces, from 1200 to 300 K at 14 K/ps under 0.3 GPa, at Γ, with large-core PAW datasets, a cutoff of 300 eV, a smearing of 0.15 eV, steps of 10 fs and a loose convergence of the electrons. It then relaxed the atoms and the volume at 0 K, with its usual datasets. One cell's values scatter about the glass's. The load was chosen to bring six trial glasses near their measured densities when a learned potential cooled them. So fast a quench leaves more disorder than a real glass has, and the composition may really crystallise or unmix. The DFT code calculated the cells in r²SCAN+rVV10 at Γ, without spin. A cell counts as relaxed if no force is over 0.15 eV/Å. A learned potential proposes how the ions follow a strain or a field, and directions in which it slides are pinned. That can leave one cell's modulus a fifth too high. The moduli are Voigt's averages, an upper bound. Neighbours are counted within 0.4 Å of the sum of their covalent radii but not across four-membered rings, and their means are over the atoms. The mean bond length averages each kind of bond's median. The formation energy is from the elements' crystals, in the same build and at the same cutoff but on their own k-meshes, with no correction. The electrons' responses are plain r²SCAN's. ε∞ and the Born charges are by perturbation theory, on a shifted 2×2×2 mesh. The spectrum is the DFT code's, of independent electrons on a 2×2×2 mesh, with the empty bands raised by HSE06's shift. Tauc's line is fitted where α is 100,000 to 400,000 per cm. The index is at 1550 nm, from that spectrum alone. The index leaves out the defects' absorption, below the Tauc gap or under 0.25 eV in r²SCAN. From that cut up to the foot of the range of Tauc's fit, or to 0.2 eV above the cut if that is higher, ε₂ is capped by a curve of Tauc's form, (1 − cut/E)², which is scaled to meet the spectrum there, so that ε₂ falls to zero with no step. That shape is a choice. The cut, and the share of ε₂ that the cap keeps, are the whole glass's. A nearly gapless cell's index can be a fifth from the others'. In plain r²SCAN this cell's gap is 1.07 eV at Γ, but 0.91 eV on the spectrum's mesh, so a gap at Γ overstates its band gap.", "check_against_measurements": "None of these values has been checked against measurements.", "atoms_in_the_cell": {"Sb": 22, "Se": 61, "Te": 19}, "density_g_per_cm3": 5.011, "youngs_modulus_gpa": null, "mean_coordination": 2.333, "mean_bond_length_angstrom": 2.598, "formation_energy_ev_per_atom": -0.046, "static_dielectric_constant": 19.816, "refractive_index": 3.226, "tauc_gap_ev": null, "bulk_modulus_gpa": null, "shear_modulus_gpa": null, "electronic_dielectric_constant": 10.32, "hse06_gap_between_levels_at_gamma_ev": 1.483, "failures": [], "structure_relaxed_by_dft": {"cubic_cell_side_angstrom": 14.869, "positions_angstrom": {"Sb": [[2.572, 8.94, 8.089], [8.496, 6.16, 12.223], [9.574, 8.193, 8.566], [3.769, 13.26, 8.522], [13.906, 8.334, 9.403], [6.388, 7.425, 2.794], [2.502, 5.217, 4.95], [4.849, 13.349, 0.259], [8.414, 10.437, 4.55], [10.112, 1.033, 11.189], [6.693, 2.986, 10.258], [14.615, 6.545, 1.469], [0.447, 13.162, 13.07], [12.02, 1.814, 14.255], [9.176, 10.762, 0.782], [14.311, 2.659, 4.466], [11.327, 12.438, 5.843], [8.627, 1.763, 7.645], [13.883, 0.582, 9.717], [3.891, 10.527, 13.048], [11.912, 5.101, 9.072], [5.666, 4.019, 1.979]], "Se": [[1.359, 0.274, 1.098], [3.476, 8.83, 5.49], [11.677, 7.729, 13.861], [10.922, 9.978, 5.189], [0.507, 10.67, 5.252], [9.97, 3.386, 14.754], [11.344, 0.288, 9.039], [0.318, 6.477, 13.818], [13.982, 13.738, 3.894], [2.806, 13.683, 11.911], [13.061, 13.698, 1.739], [8.96, 12.724, 6.98], [14.263, 9.178, 3.745], [6.539, 3.284, 7.681], [13.571, 13.356, 11.192], [11.803, 7.252, 7.45], [6.461, 10.375, 7.487], [10.242, 10.645, 9.196], [10.414, 7.273, 10.855], [2.899, 2.971, 3.684], [1.961, 10.971, 11.246], [12.009, 3.171, 3.083], [9.006, 12.992, 14.228], [9.263, 3.459, 10.613], [5.056, 11.839, 6.385], [2.768, 11.811, 0.139], [4.136, 6.845, 8.566], [1.393, 8.589, 10.807], [13.91, 5.95, 10.475], [3.644, 5.403, 1.089], [3.162, 8.297, 14.07], [0.34, 0.797, 13.888], [8.953, 12.328, 2.795], [7.522, 8.591, 12.944], [7.748, 0.336, 9.636], [2.37, 0.238, 10.081], [5.499, 10.711, 3.05], [14.594, 14.098, 7.37], [13.586, 3.596, 0.523], [7.165, 5.866, 0.884], [14.742, 5.14, 4.834], [13.897, 3.711, 8.082], [12.465, 2.498, 11.842], [9.347, 12.243, 12.02], [12.814, 2.212, 6.596], [8.527, 1.775, 0.775], [1.136, 12.5, 3.897], [0.37, 4.096, 13.749], [2.951, 4.08, 7.25], [0.419, 7.845, 7.246], [8.839, 8.213, 3.186], [12.279, 11.386, 13.786], [5.762, 3.333, 13.615], [5.959, 5.258, 4.297], [3.633, 0.814, 0.834], [2.032, 3.74, 1.586], [6.743, 5.888, 10.388], [7.172, 11.986, 11.148], [3.308, 3.277, 10.503], [12.242, 7.946, 1.256], [8.406, 3.13, 4.467]], "Te": [[11.069, 5.535, 3.56], [6.851, 9.498, 10.615], [4.967, 13.248, 3.024], [2.645, 5.854, 10.749], [4.654, 6.909, 12.422], [6.317, 10.08, 0.684], [7.031, 1.057, 13.729], [3.475, 2.434, 12.898], [10.12, 1.207, 4.199], [12.439, 11.509, 8.266], [13.455, 9.296, 12.934], [7.941, 14.64, 5.608], [9.683, 4.916, 5.828], [1.292, 8.789, 2.031], [1.745, 1.813, 7.08], [3.848, 0.172, 6.359], [12.723, 11.074, 1.465], [5.63, 7.994, 6.42], [1.184, 12.12, 8.067]]}}, "notes_on_the_results": {"why_null": "Values of tauc_gap_ev that aren't known to be sound are left out. Values of youngs_modulus_gpa, bulk_modulus_gpa and shear_modulus_gpa that aren't known to be sound are left out."}, "run_times": ["melt and quench on a learned NEP in LAMMPS, and an anneal on PET-MAD-S 1.6, of which only 4 hot melts are used here, 6 runs (98 to 102 atoms): 971 to 1,072 s each on 4 vCPUs (AMD EPYC).", "r²SCAN+rVV10 dynamics in the DFT code, for one of a quench's four stages, 16 runs (98 to 102 atoms): 191 to 343 s each on one H100.", "r²SCAN+rVV10 relaxation, 4 runs (98 to 102 atoms): 114 to 342 s each on 8 vCPUs (AMD EPYC).", "r²SCAN optical spectrum and HSE06 levels in the DFT code, 4 runs (98 to 102 atoms): 126 to 271 s each on 16 vCPUs (AMD EPYC, Intel Xeon).", "r²SCAN+rVV10 elastic constants in the DFT code, with the ions' moves proposed by the learned potential PET-MAD-S 1.6, 4 runs (98 to 102 atoms): 218 to 568 s each on 16 vCPUs (AMD EPYC, Intel Xeon).", "r²SCAN response to a field in the DFT code, 4 runs (98 to 102 atoms): 21 to 31 s each on one H100.", "r²SCAN+rVV10 force constants in the DFT code, along moves proposed by the learned potential PET-MAD-S 1.6, 4 runs (98 to 102 atoms): 134 to 197 s each on 16 vCPUs (AMD EPYC, Intel Xeon)."]}